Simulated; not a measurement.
{"formula": "Rb4IBr2Cl", "space_group": "Imma", "property": "relaxed structure and formation energy", "method": {"name": "r²SCAN+rVV10", "program": "dft"}, "notes": ["A learned potential took the relaxation's first steps, and DFT finished it. No distortion of lower symmetry was looked for, except any that an order of spins or orbitals brings, so the crystal may be unstable against one.", "The values with spin–orbit coupling rest on a further run, with no atom moved. All the others leave it out.", "The hull is built from a list of measured and predicted phases of these elements, in the same method. Most of those were relaxed by a learned potential and then loosely by DFT, which in a few left the potential's cell as it was.", "A label such as Rb1 counts that element's sites, in the structure's order.", "The formation energy is relative to bcc Rb, solid I₂, solid Br₂ and Cl₂ molecules.", "Our list of phases has no other structure of this formula, so none was compared.", "The gap of a halide in r²SCAN+rVV10 is typically 25 to 35% too narrow, by our tests.", "With spin–orbit coupling a gap in r²SCAN+rVV10 is usually too narrow, so it needn't be nearer the real one than the gap without."], "structure": {"cell": {"a": 9.761, "b": 9.76, "c": 13.805}, "sites": [["Rb", "8h", 0, 0.0121, 0.7456], ["Rb", "8i", 0.2422, 0.25, 0.5058], ["I", "4c", 0.25, 0.25, 0.25], ["Br", "4a", 0, 0, 0], ["Br", "4d", 0.25, 0.25, 0.75], ["Cl", "4b", 0, 0, 0.5]], "relaxed_in": "r²SCAN+rVV10", "before_relaxation": {"source": "a calculated one from the Alexandria database", "space_group": "Imma", "cell": {"a": 9.935, "b": 10.05, "c": 14.137}, "sites": [["Rb", "8h", 0, 0.0128, 0.7456], ["Rb", "8i", 0.2438, 0.25, 0.5058], ["I", "4c", 0.25, 0.25, 0.25], ["Br", "4a", 0, 0, 0], ["Br", "4d", 0.25, 0.25, 0.75], ["Cl", "4b", 0, 0, 0.5]]}}, "values": {"formation_energy_eV_per_atom": -1.97, "energy_above_hull_meV_per_atom": 20, "cohesive_energy_eV_per_atom": 3.1, "band_gap_eV": 4.52, "gap_is_direct": true, "least_direct_gap_eV": 4.52, "density_g_per_cm3": 3.35, "volume_Å3_per_atom": 41.1, "magnetic_order": "none", "formation_energy_with_spin_orbit_eV_per_atom": -1.965, "band_gap_with_spin_orbit_eV": 4.3, "least_direct_gap_with_spin_orbit_eV": 4.3, "dimensions_of_bonding": 3, "is_polar": false, "nearest_neighbours_Å": {"Rb–Br": 3.37, "Rb–Cl": 3.39, "Rb–I": 3.53}, "neighbours": {"Rb1": "3 Br (2 at 3.37 and 1 at 3.51 Å), 1 Cl at 3.39 Å and 2 I at 3.54 Å [RbBr₃ClI₂ octahedron]", "Rb2": "3 Br (1 at 3.37 and 2 at 3.51 Å), 2 Cl at 3.40 Å and 1 I at 3.53 Å [RbBr₃Cl₂I octahedron]", "I": "6 Rb (2 at 3.53 and 4 at 3.54 Å)", "Br1": "6 Rb at 3.51 Å", "Br2": "6 Rb at 3.37 Å", "Cl": "6 Rb (2 at 3.39 and 4 at 3.40 Å)"}, "lowest_mixture_of_other_formulas": [{"formula": "RbBr", "space_group": "Pm-3m", "share_of_atoms": 0.5, "formation_energy_eV_per_atom": -1.985, "structure_is_from": "the Materials Project"}, {"formula": "RbCl", "space_group": "Pm-3m", "share_of_atoms": 0.25, "formation_energy_eV_per_atom": -2.282, "structure_is_from": "the Materials Project"}, {"formula": "RbI", "space_group": "Fm-3m", "share_of_atoms": 0.25, "formation_energy_eV_per_atom": -1.71, "structure_is_from": "the Materials Project"}], "energy_above_that_mixture_meV_per_atom": 20}, "notes_on_the_results": {"notes": ["The RbBr in the mixture lies 3 meV per atom below its usual form, which is in space group Fm-3m (COD 9009737).", "The RbCl in the mixture lies 5 meV per atom below its usual form, which is in space group Fm-3m (COD 9009736).", "No moments survive from a start with parallel spins.", "The band gap is direct, at Γ."], "on_the_method": {"known_error": "On compounds with a large volume per atom in our tests, it missed measured formation enthalpies by 0.06 eV per atom and volumes by 1.7% on average. Its competing phases and elements may have used any of our builds. Put on one zero, their energies agreed within 0.13 meV per atom in nine of ten, but about one magnetic run in fifty ended in another state."}}, "run_times": {"relaxation_and_ground_state": ["The learned potential PET-MAD, first guess at the structure, which DFT may not use (16 atoms): 8 s on 4 vCPUs (AMD EPYC).", "r²SCAN+rVV10 single point, 2 runs (16 atoms): 13 s (2×2×2 k-mesh) and 30 s (16 k-points, spin-polarised) on 4 vCPUs (Intel Xeon).", "r²SCAN+rVV10 relaxation, 2 runs (16 atoms): 9 s (72 k-points, 2 steps) and 13 s (16 k-points, 5 steps) on 16 vCPUs.", "r²SCAN+rVV10 single point with band energies (16 atoms, 16 k-points, bands at 37 k-points): 15 s on 16 vCPUs (Intel Xeon).", "r²SCAN+rVV10 single point with band energies (16 atoms, 16 k-points, bands at 4 k-points): 21 s on 4 vCPUs (Intel Xeon).", "r²SCAN+rVV10+SOC single point with band energies, 2 runs (16 atoms, 2×2×2 k-mesh): 7 s (bands at 8 k-points) and 9 s (with a search for the band edges over many further k-points) on 16 vCPUs.", "Together these used 19 vCPU-minutes."]}}